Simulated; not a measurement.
{"formula": "Rb3CeU2S6", "space_group": "C2/m", "property": "Bader charges", "method": {"name": "r²SCAN+rVV10, with Bader's analysis of the density", "program": "our DFT code", "known_error": "In our tests on over 100 crystals, our DFT code's and VASP's mean charges of an element differed by 0.01 e in the median, and by about 0.3 e at most, in perchlorates, where our DFT code's match a calculation with all the electrons."}, "notes": ["A Bader charge is not an oxidation state: in a salt it's usually smaller, and in an alloy it also counts how the atoms share the space.", "Our own script averages the atoms' charges, and gives any maximum of the density on a bond between two like atoms of a non-metal or metalloid to those atoms.", "The values leave out spin–orbit coupling.", "The remaining notes are on the crystal's structure and ground state.", "r²SCAN leaves the 4f electron of trivalent Ce at the Fermi level, which can make an insulator a metal. A partly filled 4f shell has several states in r²SCAN, and a calculation can end in one that is up to 0.1 eV per atom above the lowest.", "A partly filled 5f shell has several states in r²SCAN, and a calculation can end in one that is up to 0.1 eV per atom above the lowest, with another gap and another ranking of the magnetic orders.", "The ground state's moments on uranium are the spins alone, without the orbital moments that spin–orbit coupling brings. The real moments on uranium, and their order, may be quite different, or they may vanish.", "r²SCAN puts the filled 5f levels of uranium too high and the empty ones too low, so the real gap may be much wider than r²SCAN's.", "With spin–orbit coupling a gap in r²SCAN+rVV10 is usually too narrow, so it needn't be nearer the real one than the gap without.", "r²SCAN+rVV10 can choose the wrong magnetic order, or give one to a crystal that really has none."], "caution": "Some of these results are doubtful; see the notes after them.", "structure": {"cell": {"a": 7.243, "b": 12.545, "c": 8.004, "beta": 107.56}, "sites": [["Rb", "2a", 0, 0, 0], ["Rb", "4g", 0, 0.335, 0], ["Ce", "2d", 0, 0.5, 0.5], ["U", "4h", 0, 0.1668, 0.5], ["S", "4i", 0.2277, 0, 0.6984], ["S", "8j", 0.2356, 0.3308, 0.6991]], "relaxed_in": "r²SCAN+rVV10", "starting_structure": "a calculated one from the Alexandria database"}, "values": {"mean_charges_e": null}, "ground_state": {"method": "r²SCAN+rVV10", "program": "our DFT code", "energy_above_hull_meV_per_atom": 0, "magnetic_order": "ferromagnetic", "kind_of_order_is_decided_in_this_method": false}, "notes_on_the_results": {"notes": ["A run for this analysis departs from the ground state's: a moment differs by 2.00 μB. So one of the two isn't converged, or they are in different states. For that reason its figures, which follow, don't count as the crystal's values.", "Bader charges, in e, as each element's mean: Rb +0.79, Ce +1.84, U +1.94 and S −1.35.", "The atoms' regions have mean volumes, in Å³, of: Rb 27.9, Ce 20.9, U 21.8 and S 33.1.", "The remaining notes are on the crystal's structure and ground state.", "The magnetic order is undecided, since an order that lay near or below parallel spins in rougher runs has no final run on this structure."]}, "run_times": {"this_property": ["Our DFT code, r²SCAN+rVV10 single point with Bader charges, with its SCF unconverged (24 atoms, 144 k-points, spin-polarised): 20 min on 16 vCPUs (Intel Xeon).", "Our DFT code, r²SCAN+rVV10 single point with Bader charges (24 atoms, 144 k-points, spin-polarised): 51 min on 32 vCPUs (Intel Xeon).", "Together these used 33 vCPU-hours."]}}